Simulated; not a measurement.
{"formula": "LaSnSb2", "space_group": "C222_1", "property": "Mössbauer parameters", "of": {"nucleus": "121Sb"}, "method": {"name": "r²SCAN+rVV10", "program": "dft", "known_error": "In our tests its isomer shifts missed 16 measured ones by 0.5 mm/s on average, and its quadrupole couplings missed 83 measured ones of various elements, three of them Sb's, by 10% in the median."}, "notes": ["The parameters are for atoms at rest. Velocities are for the γ ray of 37.13 keV. The coupling is eQVzz, for the ground level's tabulated quadrupole moment Q of −543 mb (Stone, IAEA, INDC(NDS)-0833, 2021). A site's number counts its element's sites in the structure's order.", "The isomer shift is against InSb, from the density at the nucleus by a straight line that is fitted to the measured shifts of 16 sites. In our tests that line put InSb itself at +0.47 mm/s, and not at zero. How well it ranks similar crystals hasn't been tested.", "Spin–orbit coupling is left out, which can move the gradients at and beside Sn and Sb. In our tests it moved some heavy elements' by next to nothing, and Bi's in Bi₂Se₃ by over half."], "structure": {"cell": {"a": 4.52, "b": 23.266, "c": 4.522}, "sites": [["La", "4b", 0, 0.1422, 0.25], ["Sn", "4a", 0.2125, 0, 0], ["Sb", "4b", 0, 0.395, 0.25], ["Sb", "4b", 0, 0.75, 0.25]], "relaxed_in": "r²SCAN+rVV10", "starting_structure": "a calculated one, made by putting other elements into a structure from the Materials Project or the Crystallography Open Database and relaxing it with the learned potential PET-OMat"}, "values": {"sites": {"Sb1": {"isomer_shift_mm_per_s": -0.44, "quadrupole_coupling_mm_per_s": -15.58, "Vzz_1e21_V_per_m2": 35.5, "asymmetry": 0.72, "Vzz_axis": "along b"}, "Sb2": {"isomer_shift_mm_per_s": -1.21, "quadrupole_coupling_mm_per_s": 14.9, "Vzz_1e21_V_per_m2": -34.0, "asymmetry": 0.01, "Vzz_axis": "along b"}}, "mean_isomer_shift_mm_per_s": -0.83}, "ground_state": {"method": "r²SCAN+rVV10", "program": "dft", "energy_above_hull_meV_per_atom": 66, "magnetic_order": "none"}, "notes_on_the_results": {"notes": ["By Löwdin's projections, Sb1's valence shell holds 1.61 s and 3.51 p electrons, of which the p orbital along the axis of Vzz holds 0.96 electrons, and the two across it 1.28 each on average; Sb2's valence shell holds 1.67 s and 3.38 p electrons, of which the p orbital along the axis of Vzz holds 1.34 electrons, and the two across it 1.02 each on average. These counts move charge from anions to cations, so they compare only between sites with like neighbours, and to about 0.03 electron. In our tests such counts followed large changes of a gradient, but not always those of about 10%. In a few test crystals an s electron was worth about −19 mm/s of shift, and a p electron +1."]}, "run_times": {"this_property": ["r²SCAN+rVV10 single point with electric field gradients, 2 runs (8 atoms): 26 s (800 k-points) and 36 s (1,800 k-points) on 16 vCPUs (AMD EPYC).", "r²SCAN+rVV10 single point (8 atoms, 432 k-points): 30 s on 16 vCPUs (AMD EPYC).", "Together these used 25 vCPU-minutes."]}}